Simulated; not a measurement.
{"formula": "ZnMnPa2O8", "space_group": "C2", "property": "orbital make-up of the electronic states", "method": {"name": "r²SCAN, with Löwdin's projections of the states", "program": "our DFT code", "known_error": "In our tests on 61 crystals, our DFT code and VASP agreed within 0.05 eV on a centre and 1 point on a share nine times in ten, but another choice of orbitals often changes a share by 10 to 60% of itself, and typically moves a centre by 0.1 eV, or by 0.3 for an early metal's d and 0.7 for a metal's p."}, "notes": ["Our DFT code projects the states on free atoms' orbitals, made orthogonal by Löwdin's method, and our own script averages over energy, so counts and shares are approximate.", "A shell's centre is the mean energy of the middle 80% of its filled states, over all its element's atoms, and its marks are the means around their 10% and 90% points. Its count includes its share of the bonds, so a formally empty shell has one too.", "What a shell has below the lowest energy that is counted, as in the 2s bands of N, O and F, is left out, so its count can be short.", "In our tests against measurement (in arXiv:1505.05245 and arXiv:2007.11150), r²SCAN put the d states of Zn and Cd 1.6 to 3.2 eV too high.", "Energies are from the valence-band top, and states are counted down to −12 eV, or −17 for Zn 3d. A shell may have gaps between its marks, so its centre is a mean and needn't be a level. Weight in a distant band can pull a mark far out, and the centre too.", "In reality the 5f states of Pa are much changed by spin–orbit coupling and by correlation, which are left out, so their figures are only a rough guide.", "The shares of the highest filled and the lowest empty state are means over any states that are degenerate with them. Those within 0.3 eV can differ, since a flatter band nearby can outweigh that state.", "The rest of the states lies in shells that aren't named, such as most elements' outer s, or in no orbital, as between the atoms. Most metals' empty p shells aren't projected on, so their neighbours' counts and shares take in part of that weight.", "The d shell of Pa is wide enough to take in part of the neighbours' states, so its weight in the filled states can be too high.", "The remaining notes are on the crystal's structure and ground state.", "Few compounds of Pa have been made, so a missing competing phase is likelier than usual.", "r²SCAN can choose the wrong magnetic order, or give one to a crystal that really has none."], "caution": "The crystal's structure or ground state is in some doubt; see the notes after the results.", "structure": {"cell": {"a": 6.723, "b": 10.866, "c": 5.009, "beta": 129.81}, "sites": [["Zn", "2a", 0, 0, 0], ["Mn", "2b", 0, 0.819, 0.5], ["Pa", "2a", 0, 0.5306, 0], ["Pa", "2b", 0, 0.2647, 0.5], ["O", "4c", 0.1518, 0.697, 0.4145], ["O", "4c", 0.1657, 0.11, 0.8812], ["O", "4c", 0.2341, 0.3569, 0.0227], ["O", "4c", 0.234, 0.9283, 0.4781]], "relaxed_in": "r²SCAN", "starting_structure": "a calculated one from the Alexandria database"}, "values": {"filled_shells": {"Zn 3d": {"electrons_per_atom": 9.9, "centre_eV": -4.32, "lower_mark_eV": -5.2, "upper_mark_eV": -1.9}, "Mn 3d": {"electrons_per_atom": 4.8, "centre_eV": -3.07, "lower_mark_eV": -5.0, "upper_mark_eV": -0.5}, "Pa 6d": {"electrons_per_atom": 1.5, "centre_eV": -3.63, "lower_mark_eV": -5.3, "upper_mark_eV": -1.4}, "Pa 5f": {"electrons_per_atom": 1.4, "centre_eV": -2.05, "lower_mark_eV": -4.2, "upper_mark_eV": -0.6}, "O 2p": {"electrons_per_atom": 4.7, "centre_eV": -2.5, "lower_mark_eV": -4.9, "upper_mark_eV": -0.6}}, "shares_within_0.3_eV_of_the_valence_band_top_percent": {"O 2p": 72, "Mn 3d": 13, "Pa 5f": 6, "Zn 3d": 4, "Pa 6d": 1, "the rest": 4}, "shares_within_0.3_eV_of_the_conduction_band_bottom_percent": {"Mn 3d": 45, "O 2p": 26, "Pa 5f": 19, "Pa 6d": 4, "the rest": 6}, "shares_of_the_highest_filled_state_percent": {"O 2p": 63, "Mn 3d": 23, "Pa 5f": 8, "Zn 3d": 1, "Pa 6d": 1, "the rest": 4}, "shares_of_the_lowest_empty_state_percent": {"Mn 3d": 44, "O 2p": 23, "Pa 5f": 21, "Pa 6d": 5, "the rest": 7}}, "ground_state": {"method": "r²SCAN", "program": "our DFT code", "energy_above_hull_meV_per_atom": 63, "magnetic_order": "antiferromagnetic"}, "notes_on_the_results": {"notes": ["The remaining notes are on the crystal's structure and ground state.", "The crystal's relaxation began in space group I-4 with 12 atoms in the primitive cell, and didn't keep that symmetry.", "Without a U, the gap in r²SCAN of a compound with moments on an open d shell can be several times too narrow."]}, "run_times": {"this_property": ["Our DFT code, r²SCAN single point with density of states (24 atoms, 4×4×4 k-mesh, 9×9×9 k-mesh for the density of states, spin-polarised): 92 s on 16 vCPUs (AMD EPYC)."]}}